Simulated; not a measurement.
{"formula": "Sr2Ag2BiSb", "space_group": "P-6m2", "property": "band gap", "method": {"name": "HSE06, without phonons or spin–orbit coupling, but for the values that name the coupling", "program": "dft", "known_error": "In our tests on 80 compounds of Cu or Ag, HSE06 missed the measured gap by 0.35 eV on average, and was usually too narrow."}, "notes": ["The change that spin–orbit coupling makes to the gap is from HSE06 made self-consistent with it."], "caution": "Some of these results are doubtful; see the notes after them.", "values": {"band_gap_eV": 0.21, "gap_type": "direct", "valence_top_at": "Γ", "conduction_bottom_at": "Γ", "least_direct_gap_eV": 0.21, "band_gap_with_spin_orbit_eV": 0.0}, "structure": {"cell": {"a": 4.821, "c": 8.579}, "sites": [["Sr", "2g", 0, 0, 0.2471], ["Ag", "1c", "1/3", "2/3", 0], ["Ag", "1f", "2/3", "1/3", 0.5], ["Bi", "1d", "1/3", "2/3", 0.5], ["Sb", "1e", "2/3", "1/3", 0]], "relaxed_in": "r²SCAN+rVV10", "starting_structure": "a calculated one from the Open Quantum Materials Database"}, "ground_state": {"method": "r²SCAN+rVV10", "program": "dft", "energy_above_hull_meV_per_atom": 4, "band_gap_eV": 0.0, "band_gap_with_spin_orbit_eV": 0.0, "magnetic_order": "none"}, "notes_on_the_results": {"notes": ["With the coupling, any gap is under 0.05 eV.", "The remaining notes are on the crystal's structure and ground state.", "The crystal's relaxation began in space group P3m1 with 6 atoms in the primitive cell, and ended within 0.03 Å of the higher symmetry of space group P-6m2.", "The ground state's bands, in r²SCAN+rVV10, touch or overlap only slightly, and that functional can close a real gap."]}, "run_times": {"this_property": ["HSE06 single point with band energies, 3 runs (6 atoms, 144 k-points): from 37 s (bands at 1 k-point) to 42 s (bands at 4 k-points) on 16 vCPUs (AMD EPYC), summing to 2.0 min.", "HSE06+SOC single point (6 atoms, 144 k-points): 3.0 min on 16 vCPUs (AMD EPYC).", "HSE06+SOC single point with band energies (6 atoms, 144 k-points, bands at 4 k-points): 4.2 min on 32 vCPUs (AMD EPYC).", "Together these used 3.6 vCPU-hours."]}}